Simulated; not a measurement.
{"formula": "CoRhTaO6", "space_group": "P4_2nm", "property": "band gap", "method": {"name": "HSE06, without phonons or spin–orbit coupling", "program": "dft", "known_error": "In our one test on a magnet of a 4d or 5d metal HSE06's gap was about 2 eV wider than the measured one, and in 44 magnetic insulators of 3d metals it missed by 0.7 eV on average."}, "notes": ["Those differ slightly, which adds to the error of any difference between the runs, and can by itself fail a check.", "If this gap lies between the filled and the empty d levels of Co, HSE06 may overstate it, since in pyrite it sets such levels over 1 eV farther apart than GW does (Zhang and Jiang, 2021, Front. Chem. 9, 747972).", "HSE06 with spin–orbit coupling isn't set up here for magnets.", "Spin–orbit coupling, which is left out, may change this gap.", "An atomic sphere holds only a third to three quarters of a 4d or 5d ion's spin.", "The remaining notes are on the crystal's structure and ground state.", "The magnetic orders were compared without spin–orbit coupling, which is strong on Rh, and can change which is lowest.", "r²SCAN+U can choose the wrong magnetic order, or give one to a crystal that really has none."], "caution": "Some of these results are doubtful; see the notes after them.", "structure": {"cell": {"a": 4.562, "c": 8.93}, "sites": [["Co", "2a", 0, 0, 0], ["Rh", "2a", 0, 0, 0.3361], ["Ta", "2a", 0, 0, 0.6616], ["O", "4c", 0.1913, 0.1913, 0.1632], ["O", "4c", 0.1947, 0.1947, 0.8364], ["O", "4c", 0.2084, 0.2084, 0.5058]], "relaxed_in": "r²SCAN+U (U = 2.3 eV on Co)", "starting_structure": "a calculated one from the Alexandria database"}, "values": {"band_gap_eV": 1.1, "gap_type": "direct", "valence_top_at": "Γ", "conduction_bottom_at": "Γ", "least_direct_gap_eV": 1.1, "band_gap_with_spin_orbit_eV": null, "sizes_of_the_largest_moments_within_atomic_spheres_μB": {"Rh": 0.53}}, "ground_state": {"method": "r²SCAN+U", "program": "dft", "energy_above_hull_meV_per_atom": 78, "band_gap_eV": 0.0, "band_gap_with_spin_orbit_eV": 0.0, "magnetic_order": "ferromagnetic", "kind_of_order_is_decided_in_this_method": false}, "notes_on_the_results": {"notes": ["Both edges belong to the minority spin.", "HSE06 can hold up moments and open a false gap in a compound of a 4d or 5d metal that is really a metal, as many ruthenates and molybdates are.", "The structure was relaxed as a metal's, since r²SCAN+U leaves it no gap.", "The remaining notes are on the crystal's structure and ground state.", "The magnetic order is undecided, since the orders that were compared may have ended in different structures or states.", "The crystal comes out as a metal with its U, which suits insulators: a U favours moments, and an order of charges or orbitals that would open a gap can be missed."]}, "run_times": {"this_property": ["HSE06 single point with band energies, 2 runs (18 atoms, 72 k-points, spin-polarised): 2.4 min (bands at 3 k-points) and 2.8 min (bands at 8 k-points) on 16 vCPUs (Intel Xeon).", "PBEsol+U single point (18 atoms, 18 k-points, spin-polarised): 15 s on 4 vCPUs (Intel Xeon).", "PBEsol+U single point, 5 runs (18 atoms, 18 k-points, spin-polarised): 6 to 17 s each on 16 vCPUs (Intel Xeon), summing to 56 s.", "PBEsol+U search for the lowest filling of the orbitals (18 atoms, 18 k-points, spin-polarised, light settings): 3.3 min on 4 vCPUs (Intel Xeon).", "HSE06 single point with band energies (18 atoms, 72 k-points, bands at 8 k-points, spin-polarised): 9.1 min on 16 vCPUs (Intel Xeon).", "Together these used 4.3 vCPU-hours."]}}